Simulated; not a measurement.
{"formula": "C2H8I2N4S2", "space_group": "C2/c", "property": "orbital make-up of the electronic states", "method": {"name": "r²SCAN+rVV10, with Löwdin's projections of the states", "program": "our DFT code", "known_error": "In our tests on 61 crystals, our DFT code and VASP agreed within 0.05 eV on a centre and 1 point on a share nine times in ten, but another choice of orbitals often changes a share by 10 to 60% of itself, and typically moves a centre by 0.1 eV, or by 0.3 for an early metal's d and 0.7 for a metal's p."}, "notes": ["Our DFT code projects the states on free atoms' orbitals, made orthogonal by Löwdin's method, and our own script averages over energy, so counts and shares are approximate.", "A shell's centre is the mean energy of the middle 80% of its filled states, over all its element's atoms, and its marks are the means around their 10% and 90% points. Its count includes its share of the bonds, so a formally empty shell has one too.", "Energies are from the valence-band top, and states are counted down to −12 eV. A shell may have gaps between its marks, so its centre is a mean and needn't be a level. Weight in a distant band can pull a mark far out, and the centre too.", "The shares of the highest filled and the lowest empty state are means over any states that are degenerate with them. Those within 0.3 eV can differ, since a flatter band nearby can outweigh that state.", "The rest of the states lies in shells that aren't named, such as most elements' outer s, or in no orbital, as between the atoms.", "These states are calculated without spin–orbit coupling, which would split I 5p.", "The remaining notes are on the crystal's structure and ground state.", "In a crystal of molecules, the gap in r²SCAN+rVV10 was typically 35 to 45% narrower than by G₀W₀ in our tests."], "caution": "Some of these results are doubtful; see the notes after them.", "values": {"filled_shells": {"C 2p": {"electrons_per_atom": 1.9, "centre_eV": -6.65, "lower_mark_eV": -10.0, "upper_mark_eV": -4.7}, "H 1s": {"electrons_per_atom": 0.5, "centre_eV": -8.57, "lower_mark_eV": -11.1, "upper_mark_eV": -5.3}, "N 2p": {"electrons_per_atom": 4.0, "centre_eV": -6.44, "lower_mark_eV": -10.3, "upper_mark_eV": -1.8}, "S 3p": {"electrons_per_atom": 4.2, "centre_eV": -2.51, "lower_mark_eV": -5.7, "upper_mark_eV": -0.6}, "I 5p": {"electrons_per_atom": 5.3, "centre_eV": -1.22, "lower_mark_eV": -3.6, "upper_mark_eV": -0.3}}, "shares_within_0.3_eV_of_the_valence_band_top_percent": {"I 5p": 66, "S 3p": 26, "N 2p": 6, "C 2p": 1, "H 1s": 1, "the rest": 1}, "shares_within_0.3_eV_of_the_conduction_band_bottom_percent": {"I 5p": 45, "S 3p": 41, "N 2p": 2, "C 2p": 2, "H 1s": 1, "the rest": 8}, "shares_of_the_highest_filled_state_percent": {"I 5p": 47, "S 3p": 42, "N 2p": 9, "C 2p": 1, "the rest": 1}, "shares_of_the_lowest_empty_state_percent": {"I 5p": 43, "S 3p": 39, "N 2p": 4, "C 2p": 3, "H 1s": 3, "the rest": 9}}, "structure": {"cell": {"a": 21.736, "b": 5.201, "c": 9.669, "beta": 113.52}, "sites": [["C", "8f", 0.129, 0.0688, 0.6439], ["H", "8f", 0.053, -0.0281, 0.9359], ["H", "8f", 0.059, 0.2134, 0.0665], ["H", "8f", 0.1193, 0.3867, 0.5148], ["H", "8f", 0.1872, 0.39, 0.69], ["N", "8f", 0.0775, 0.051, 0.0397], ["N", "8f", 0.1471, 0.2982, 0.614], ["S", "8f", 0.1713, 0.0938, 0.3107], ["I", "4c", 0.25, 0.25, 0], ["I", "4e", 0, 0.463, 0.25]], "relaxed_in": "r²SCAN+rVV10", "starting_structure": "a measured one from the Crystallography Open Database"}, "ground_state": {"method": "r²SCAN+rVV10", "program": "our DFT code", "energy_above_hull_meV_per_atom": 88, "magnetic_order": "none"}, "notes_on_the_results": {"notes": ["What a shell has below the lowest energy that is counted, as in the 2s bands of N, O and F, is left out, so its count can be short. That limit may run through a band here, so the marks and centres of H 1s and N 2p may depend on it.", "The remaining notes are on the crystal's structure and ground state.", "Learned potentials relaxed some other structures of this formula and put them higher, and DFT didn't calculate them, so one may still be lower."]}, "run_times": {"this_property": ["Our DFT code, r²SCAN+rVV10 single point with density of states (36 atoms, 75 k-points, 847-point k-mesh for the density of states): 2.0 min on 16 vCPUs (Intel Xeon)."]}}